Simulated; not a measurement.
{"property": "capture of carriers at a defect's level", "host": "4H-SiC", "formula": "SiC", "space_group": "P6_3mc", "defect": "an interstitial C next to an interstitial H", "symbol": "C_i–H_i", "level": "(+1/0)", "series": ["Capture at the levels of C_i–H_i in 4H-SiC", "Capture at the (+1/0) level of C_i in 4H-SiC, alone and with a neighbouring defect", "Capture at the (+1/0) level of H_i in 4H-SiC, alone and with a neighbouring defect"], "method": "Every value is calculated by DFT, and not measured, in our plane-wave PAW DFT code. Each is under its method's name: the screened hybrid HSE06; DD-r²SCAN, which is r²SCAN with a share of 1/ε∞ = 0.151 of unscreened exact exchange; the middle-range hybrid HISS; or plain r²SCAN, whose gap is too narrow. The cell has 160 sites, on r²SCAN's lattice, with a shifted 2×2×2 k-mesh and smooth cutoffs centred on 480 eV (HSE06 and HISS) and 510 eV (DD-r²SCAN and r²SCAN). Each charge's start came from a search of many sites, shapes and spins in r²SCAN and HSE06, on an earlier build. HSE06 relaxed those starts. To find two states that a downhill path joins, one charge's structure is then given the other charge and relaxed. Each method relaxed both states at those spins, and followed each along the line through the minima, with closed shells kept unpolarised. Lower electronic states were searched for at both minima's structures, and not at the other points. The points take a looser SCF tolerance than the default, which moved a test's energy by under 0.2 meV. Where the carrier leaves its orbital on the defect, the difference of the two curves is extended as a straight line. Levels have Kumagai and Oba's correction (Phys. Rev. B 89, 195205), and count from that method's own band edges. The ions beyond the cell are added, as a second vibration that a point charge displaces, to the relaxation energies, Huang–Rhys factors, light, barriers and cross-sections. Cross-sections follow Alkauskas, Yan and Van de Walle (Phys. Rev. B 90, 075202), on each method's anharmonic curves. All take HSE06's electron–phonon coupling with the bands within 26 meV of the edge, uncorrected for the cell's charge, and a point charge's Sommerfeld factor at HSE06's harmonic mean mass. That analysis is by our own code. There is no spin–orbit coupling, dispersion term, vibrational entropy or narrowing of the gap by vibrations.", "lab_check": {"result": "This kind missed most of the marks that were set before it was compared with measurements. Only its levels passed. The figures are HSE06's, mostly for Si, Ge and GaN, and no gate oxide or silicon nitride was checked.", "levels": "Passed in HSE06 and DD-r²SCAN, and missed in the other two. 55 of 57 were found, and missed by 0.13 eV on average (10% of the gap), and by up to 0.67. DD-r²SCAN's missed by 0.13, HISS's by 0.18 and r²SCAN's by 0.28. Differences within a host missed by 0.14 eV, which is 90% of their mean size, though those over 0.2 eV had the right sign in 93% of pairs. The only three in oxides (Ga₂O₃ and ZnO) were all about 0.4 eV too shallow (34 to 71% of their depth). HSE06's gaps of GaN and AlN are 8% too narrow, and the other hybrids' 5 to 16% too wide. Oxides' gaps may be further off.", "relaxation_energies": "Missed. 20 were too large by 0.17 eV on average (53% of the measured mean), as an offset and not a factor, and the other hybrids' were larger still. In GaN about 0.07 eV of that comes from how the measured ones are defined. Changes within a host were good to 28%, and those over 0.1 eV had the right sign in 96% of pairs. Ten phonon energies were 37% too low, largely as they leave out the ions beyond the cell.", "light": "Missed. All 16 energies were too low, by 0.45 eV on average (17%; DD-r²SCAN's missed by 12% and HISS's by 11%) and by up to 1.3 in ZnO, though changes over 0.2 eV within a host all had the right sign. Ten widths in GaN were within 11% on average, but their order was unreliable.", "cross_sections": "Missed badly. 30 of 44 got a value. The 16 that release under three times their relaxation energy were off by a median factor of 10, and by up to 10⁵. The other 14 were off by a median factor of about 6,000, and by up to 10¹⁰ or more, nearly all too low, as were all 7 at attractive centres.", "barriers": "Missed. The cross-sections' own had a value for only 11, which missed by 0.02 eV on average, or as much as their size. Of the 16 classical barriers on the curves, 8 were under 0.1 eV, and the rest were 0.12 to 2.3 eV. So a high barrier or a small cross-section here doesn't show that the real capture is slow."}, "known_error": "A random sample, of 69 levels of 25 defects, was repeated in HSE06 in a cell about twice as large, at one k-point. In gaps over 2 eV the levels moved by 0.3% of the gap on average, the relaxation energies by 1.5% of their mean and the barriers by 5% of theirs. In narrower gaps those were 1.3%, 7% and 27%, the last mostly in a few cases. Cross-sections typically moved under twofold, but at worst by over 10⁵ (in Ge). By the later, fuller set of those repeats, about one in nine distances between the minima, and one in seven Huang–Rhys factors, moved by 10% or more. Searching 26 crossings in all coordinates changed their barriers by about 20% of their mean, and lowered 5 by over 0.1 eV. In a small cell, VASP's HSE06 repeated 172 sums of the two relaxation energies to 0.3% of their mean in the wider gaps, and to 0.5% in the narrower. In one more it ended in another electronic state, and was 55% higher. A barrier that rests on an extended curve is rough. Searching 61 defects again, with three times the random moves, found a lower state at 7 of their 183 stable charges (4%).", "definitions": "Q is the mass-weighted distance along the straight line from the higher charge's minimum (x = 0) to the lower's (x = 1). A charge's relaxation energy is its energy at the other's structure above its own minimum. Its phonon energy is from the cell's curvature along Q about that minimum, and its Huang–Rhys factor counts the phonons in its relaxation. A barrier on the curves is the least classical energy at which the two states meet, with the carrier at its band's edge. Tunnelling or a crossing off the line can make a real activation energy far lower, and a repulsive centre's field adds to it. Marcus's is (released − λ)²/4λ, for the mean relaxation energy λ, where the two are within twofold. A capture is inverted if it releases more than the final charge's relaxation energy. Light's energies are vertical ones, between the level and that band's edge. They're given where they lie in the gap and both charges keep the carrier on the defect, and don't show that it glows. A width is at half height, for a Gaussian. It takes one vibration along the line for all those in the cell, and so is narrower than they would give wherever soft and stiff ones both take part. A cross-section is for direct capture by many phonons alone, into one final structure, and is the coefficient over √(3kT/m), with the density-of-states mass. It leaves out capture through excited or hydrogen-like states, other vibrations, Auger capture and light, so a real one can be far larger. The carrier is taken to be in its band, though many oxides trap holes by themselves. A host's atom between the sites, with an empty site beside it, has sometimes just swung aside by about 1 Å, with its bonds whole. A small v is a vacancy.", "band_gap_eV": {"HSE06": 3.14, "DD-r²SCAN": 3.5, "HISS": 3.68, "r²SCAN": 2.61}, "level_above_valence_band_eV": {"HSE06": 1.36, "DD-r²SCAN": 1.41, "HISS": 1.54, "r²SCAN": 0.96}, "distance_between_the_minima_u½Å": {"HSE06": 0.71, "DD-r²SCAN": 0.7, "HISS": 0.71, "r²SCAN": 0.68}, "longest_move_of_an_atom_Å": {"HSE06": 0.06, "DD-r²SCAN": 0.06, "HISS": 0.07, "r²SCAN": 0.06}, "part_of_each_relaxation_energy_from_ions_beyond_the_cell_eV": 0.09, "states": [{"charge": 1, "net_spin_μB": 0, "structure_in_HSE06": "One H lies between the sites, with 1 C at 1.09 Å. One C lies 0.79 Å from a 4-fold site of C, with 1 H at 1.09 Å, 1 C at 1.34 Å and 2 Si at 1.87 Å. Those two atoms are 1.09 Å apart. Of the host's other atoms, these have drawn apart: C–Si from 1.88 to 2.58 Å and C–Si from 1.88 to 2.57 Å.", "relaxation_energy_eV": {"HSE06": 0.46, "DD-r²SCAN": 0.46, "HISS": 0.51, "r²SCAN": 0.42}, "phonon_energy_meV": {"HSE06": 78, "DD-r²SCAN": 80, "HISS": 83, "r²SCAN": 77}, "Huang_Rhys_factor": {"HSE06": 5.4, "DD-r²SCAN": 5.4, "HISS": 5.8, "r²SCAN": 5.0}}, {"charge": 0, "net_spin_μB": 1, "structure_in_HSE06": "One H lies between the sites, with 1 C at 1.09 Å. One C lies 0.78 Å from a 4-fold site of C, with 1 H at 1.09 Å, 1 C at 1.40 Å and 2 Si at 1.81 Å. Those two atoms are 1.09 Å apart. Of the host's other atoms, these have drawn apart: C–Si from 1.88 to 2.59 Å and C–Si from 1.88 to 2.59 Å.", "relaxation_energy_eV": {"HSE06": 0.47, "DD-r²SCAN": 0.48, "HISS": 0.53, "r²SCAN": 0.43}, "phonon_energy_meV": {"HSE06": 81, "DD-r²SCAN": 83, "HISS": 86, "r²SCAN": 80}, "Huang_Rhys_factor": {"HSE06": 5.5, "DD-r²SCAN": 5.5, "HISS": 5.9, "r²SCAN": 5.0}}], "electron_capture": {"reaction": "C_i–H_i(+1) + e⁻ → C_i–H_i(0)", "centre": "attractive", "energy_released_eV": {"HSE06": 1.78, "DD-r²SCAN": 2.1, "HISS": 2.14, "r²SCAN": 1.64}, "barrier_rests_on_an_extended_curve_in": "HSE06 and r²SCAN", "Marcus's_barrier_eV": {"HSE06": 0.94, "DD-r²SCAN": 1.39, "HISS": 1.26, "r²SCAN": 0.88}, "emitted_light_eV": {"HSE06": 1.31, "DD-r²SCAN": 1.61, "HISS": 1.61, "r²SCAN": 1.21}, "its_width_at_0_K_eV": {"HSE06": 0.48, "DD-r²SCAN": 0.49, "HISS": 0.52, "r²SCAN": 0.46}, "absorbed_light_that_frees_the_carrier_eV": {"HSE06": 2.24, "DD-r²SCAN": 2.56, "HISS": 2.65, "r²SCAN": 2.06}, "doubts_on_the_cross_section": "In HSE06 the capture releases over three times its relaxation energy, where one vibration gives far too little, and other routes usually take over. An attractive centre often captures much faster through its hydrogen-like states.", "direct_multiphonon_cross_section_at_300_K_cm²": {"HSE06": 3.9e-20, "DD-r²SCAN": 6.6e-22, "HISS": 2.2e-21, "r²SCAN": 9.1e-20}, "its_range_among_the_hybrids_in_decades": 1.8, "in_HSE06": {"coupling_eV_per_u½Å": 0.017, "coupling_taken_at": "C_i–H_i(0)", "Sommerfeld_factor_at_300_K": 9.5, "coefficient_at_300_K_cm³_per_s": 7.7e-13, "cross_section_cm²": {"150 K": 5.3e-20, "450 K": 5.7e-20}, "its_activation_energy_near_300_K_eV": 0.01}}, "hole_capture": {"reaction": "C_i–H_i(0) + h⁺ → C_i–H_i(+1)", "centre": "neutral", "energy_released_eV": {"HSE06": 1.36, "DD-r²SCAN": 1.41, "HISS": 1.54, "r²SCAN": 0.96}, "Marcus's_barrier_eV": {"HSE06": 0.43, "DD-r²SCAN": 0.46, "HISS": 0.5, "r²SCAN": 0.17}, "emitted_light_eV": {"HSE06": 0.9, "DD-r²SCAN": 0.94, "HISS": 1.03, "r²SCAN": 0.55}, "its_width_at_0_K_eV": {"HSE06": 0.46, "DD-r²SCAN": 0.47, "HISS": 0.5}, "absorbed_light_that_frees_the_carrier_eV": {"HSE06": 1.83, "DD-r²SCAN": 1.89, "HISS": 2.07, "r²SCAN": 1.39}, "doubts_on_the_cross_section": "With the coupling at C_i–H_i(0) instead, HSE06 gives 7.5e-21 cm².", "direct_multiphonon_cross_section_at_300_K_cm²": {"HSE06": 3.4e-19, "DD-r²SCAN": 2.3e-19, "HISS": 1.5e-19, "r²SCAN": 9.7e-18}, "its_range_among_the_hybrids_in_decades": 0.4, "in_HSE06": {"coupling_eV_per_u½Å": 0.0083, "coupling_taken_at": "C_i–H_i(+1)", "Sommerfeld_factor_at_300_K": 1.0, "coefficient_at_300_K_cm³_per_s": 3.1e-12, "cross_section_cm²": {"150 K": 3.9e-19, "450 K": 4.4e-19}, "its_activation_energy_near_300_K_eV": 0.01}}, "agreement_between_methods": {"the_level_lies": {"in the gap's lower half": "HSE06, DD-r²SCAN, HISS and r²SCAN"}, "the_lower_barrier_on_the_curves_is": {"the hole's": "HSE06, DD-r²SCAN, HISS and r²SCAN"}, "the_electron's_capture_is": {"inverted": "HSE06, DD-r²SCAN, HISS and r²SCAN"}, "the_hole's_capture_is": {"inverted": "HSE06, DD-r²SCAN, HISS and r²SCAN"}, "range_of_λ_among_the_hybrids_as_percent_of_its_mean": 12}, "atoms_in_HSE06": {"orbital_that_takes_the_carrier": "By Löwdin's projections at x = 0.5 and one k-point, which can make like atoms differ, it has 53% on C2 (mostly p) and 10% on C1 (mostly p), and 5% on the half of the atoms that is furthest from the defect.", "bonds_and_near_distances_that_change_most_Å_from_+1_to_0": ["Si3–C2 1.848 → 1.781", "C2–C1 1.338 → 1.398", "Si2–C1 1.869 → 1.812", "Si1–C1 1.866 → 1.812", "Si6–C2 1.813 → 1.767", "C7–Si7 1.876 → 1.850"], "columns": "atom | place at x = 0, in Å from the defect's middle | move to x = 1, in Å | moments at x = 0 and 1, in μB | Bader charges likewise", "nearest_atoms": ["C1 | -0.30 -0.18 0.42 | -0.01 -0.01 0.04 | 0.00 0.09 | -1.12 -1.35", "H1 | 0.30 0.18 -0.42 | -0.01 -0.01 0.03 | 0.00 0.01 | -0.06 -0.09", "C2 | -1.41 -0.80 -0.01 | -0.05 -0.03 -0.03 | 0.00 0.43 | -1.29 -1.57", "Si1 | 0.81 -1.50 1.11 | -0.01 0.04 -0.02 | 0.00 0.04 | 2.87 2.88", "Si2 | -0.90 1.46 1.10 | 0.03 -0.03 -0.02 | 0.00 0.04 | 2.87 2.88", "Si3 | -1.12 -0.64 -1.83 | -0.01 -0.01 0.04 | 0.00 0.07 | 2.88 2.89", "C3 | 0.62 2.21 0.34 | 0.02 0.02 0.00 | 0.00 0.01 | -2.81 -2.84", "C4 | 2.23 -0.56 0.35 | 0.03 0.01 0.00 | 0.00 0.01 | -2.81 -2.84", "Si4 | 2.10 -0.58 -1.56 | 0.00 0.00 0.01 | 0.00 0.00 | 2.84 2.83", "Si5 | 0.55 2.11 -1.56 | 0.00 0.00 0.01 | 0.00 0.00 | 2.84 2.84", "C5 | 0.53 -1.46 -2.21 | 0.01 0.01 0.00 | 0.00 0.01 | -2.83 -2.84", "C6 | -1.00 1.20 -2.21 | 0.01 0.00 0.00 | 0.00 0.01 | -2.83 -2.84", "Si6 | -2.72 -1.56 0.99 | 0.00 0.00 -0.04 | 0.00 0.05 | 2.89 2.90", "C7 | -2.56 -3.28 0.32 | -0.03 -0.03 0.01 | 0.00 0.03 | -2.83 -2.85", "Si7 | -4.09 -4.15 0.96 | -0.01 -0.01 0.00 | 0.00 0.01 | 2.87 2.88"]}, "curves_in_HSE06": {"columns": "x | Q in u½Å | the cell's energy in eV above its own minimum, of C_i–H_i(+1) | of C_i–H_i(0). Brackets mark a point that the curve leaves out, as one charge's electrons are changing their state there or before it, and a dash one that wasn't obtained.", "points": ["-2.67 | -1.89 | 2.596 | (4.294)", "-1.96 | -1.38 | 1.398 | (3.087)", "-1.28 | -0.90 | 0.599 | 1.900", "-0.62 | -0.44 | 0.140 | 0.980", "0.00 | 0.00 | 0.000 | 0.381", "0.25 | 0.18 | 0.023 | 0.216", "0.50 | 0.35 | 0.092 | 0.096", "0.75 | 0.53 | 0.206 | 0.024", "1.00 | 0.71 | 0.367 | 0.000", "1.60 | 1.13 | 0.940 | 0.143", "2.23 | 1.58 | 1.819 | 0.604", "2.87 | 2.03 | 2.989 | 1.404", "3.53 | 2.49 | (4.475) | 2.604"]}, "host_crystal": {"primitive_cell_Å": ["3.0779 0.0000 0.0000", "-1.5390 2.6655 0.0000", "0.0000 0.0000 10.0772"], "supercell_matrix": [[0, 4, 0], [2, -1, -1], [-5, -2, 0]], "nearest_image_Å": 12.3, "means_over_directions_in_r²SCAN": {"optical_permittivity": 6.64, "static_permittivity": 10.0, "mean_longitudinal_optical_phonon_meV": 121}, "masses_of_one_band_and_valley_in_HSE06": {"electron": {"density_of_states": 0.35, "harmonic_mean": 0.34}, "hole": {"density_of_states": 1.6, "harmonic_mean": 0.68}}}, "run_times": ["HSE06 relaxation and search for lower electronic states in our DFT code, 3 runs (162 atoms): 24 to 26 s each on one H100.", "HSE06 in our DFT code: both charges' relaxations, the points of both curves, and the searches for lower electronic states (162 atoms): 209 s on one H100.", "HSE06 relaxation of the perfect supercell, and band edges in the primitive cell, in our DFT code (160 atoms): 14 s on one H200.", "HSE06 electron–phonon couplings with the band edges in our DFT code (162 atoms): 142 s on one H100.", "DD-r²SCAN in our DFT code: both charges' relaxations, the points of both curves, and the searches for lower electronic states (162 atoms): 248 s on one H100.", "DD-r²SCAN relaxation of the perfect supercell, and band edges in the primitive cell, in our DFT code (160 atoms): 15 s on one H200.", "HISS in our DFT code: both charges' relaxations, the points of both curves, and the searches for lower electronic states (162 atoms): 226 s on one H100.", "HISS relaxation of the perfect supercell, and band edges in the primitive cell, in our DFT code (160 atoms): 38 s on one H200.", "r²SCAN in our DFT code: both charges' relaxations, the points of both curves, and the searches for lower electronic states (162 atoms): 1,009 s on 32 vCPUs (AMD EPYC 9755).", "r²SCAN relaxation of the perfect supercell, and band edges in the primitive cell, in our DFT code (160 atoms): 17 s on 32 vCPUs (AMD EPYC)."]}